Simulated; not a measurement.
{"formula": "Zr2WSi2", "space_group": "P4/mbm", "property": "surface energy and work function", "of": {"face": "(1 1 0)", "terminations": ["Zr2Si2, with Si at 1.21 Å beneath it as cut", "Si, with Zr at 0.44 Å beneath it as cut"]}, "method": {"name": "r²SCAN on a slab", "program": "dft", "known_error": "In our r²SCAN tests, work functions were 0.2 eV too low on average and up to 0.7 (37 faces of 16 crystals), and five elements' mean surface energies within 21% of measurement; compounds' are untested."}, "notes": ["The surface stress is rough: in our test on one face of a metal, it went from 0.8 to 1.9 N/m with the mesh and the thickness.", "The slab's two sides differ, so its energy and stress are their means, and any pair of numbers is in the order of the terminations.", "The slab is bare and stoichiometric. A learned potential (PET-OMat) chose its cut and starting positions, from which r²SCAN relaxed it, with its middle held. A reconstruction may have been missed, and no other thickness was tried.", "The values leave out spin–orbit coupling."], "structure": {"cell": {"a": 6.699, "c": 3.794}, "sites": [["Zr", "4g", 0.1748, 0.6748, 0], ["W", "2b", 0, 0, 0.5], ["Si", "4h", 0.372, 0.872, 0.5]], "relaxed_in": "r²SCAN", "starting_structure": "a calculated one from the Alexandria database", "slab": {"atoms": 30, "thickness_A": 14.2, "surface_cell": {"a": 3.79, "b": 9.47, "gamma": 90.0}}}, "values": {"mean_surface_energy_J_per_m2": 2.52, "work_function_eV": [4.15, 4.21], "mean_tensile_surface_stress_averaged_over_directions_N_per_m": 2.2, "outer_atoms_move_out_from_slab_middle_A": [{"Zr": -0.23, "Si": 0.06}, {"Si": -0.07}]}, "ground_state": {"method": "r²SCAN", "program": "dft", "energy_above_hull_meV_per_atom": 27, "magnetic_order": "none"}, "notes_on_the_results": {"notes": ["The cut breaks 22.3 Zr–Si (2.79 Å), 13.9 Zr–Zr (3.31 to 3.50 Å), 11.1 Zr–W (3.12 Å), 5.6 W–Si (2.64 Å) and 2.8 Si–Si (2.42 Å) bonds per nm², for the two new faces together.", "Another cut of this face gives 2.57 J/m², as the mean of its two sides."]}, "run_times": {"this_property": ["The learned potential PET-OMat, first guess at the structure, which DFT may not use (10 atoms): 7 s on 4 vCPUs (Intel Xeon).", "The learned potential PET-OMat, screening and relaxations of candidate slabs, 3 runs (at most 112 atoms): from 28 s (1 face) to 3.8 min (11 faces) on 16 vCPUs, summing to 5.1 min.", "r²SCAN relaxation in a fixed cell (50 atoms, 24 k-points, cell with vacuum, 5 steps): 5 s on one H100 GPU.", "r²SCAN relaxation in a fixed cell, 4 runs (cell with vacuum): from 28 s (20 atoms, 60 k-points, 5 steps) to 65 s (60 atoms, 20 k-points, 5 steps) on 16 vCPUs, summing to 2.9 min.", "r²SCAN single point, 9 runs: from 12 s (10 atoms, 1,350 k-points) to 71 s (60 atoms, 48 k-points, cell with vacuum) on 16 vCPUs (AMD EPYC), summing to 5.4 min.", "r²SCAN single point (10 atoms, 1,404 k-points): 1.7 min on 4 vCPUs (Intel Xeon 6975P-C).", "Together these used 3.7 vCPU-hours and 5 s of an H100.", "These runs were for 5 cuts of its faces together."]}}